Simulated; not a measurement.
{"formula": "SrSc2S4", "space_group": "Pnma", "property": "point defect", "of": {"defect": "interstitial Sr"}, "method": {"name": "HSE06 supercell at one k-point, with the atoms held where r²SCAN left them after a search in PBEsol, and corrected for its size", "program": "VASP 6.6.1, with our DFT code for the band gap and the permittivities, and pydefect 0.10.1 for the correction", "known_error": "This sort of defect wasn't checked systematically, but donors' levels deeper than 0.1 eV were 0.3 eV from measured ones on average, and anion vacancies' 0.5 eV."}, "notes": ["Charges from +2 to 0 were calculated, in a supercell of 84 atoms whose images lie 11.4 Å apart. There, at one mean-value k-point, away from Γ, VASP relaxed six defect structures with PBEsol, and then, with r²SCAN, the best at each charge that the defect held. A relaxation stops, often at its first step in the second functional, once it is predicted to gain under 4 meV more in the first or 8 meV in the second, and that gain is counted. One that runs out of steps may have up to 50 meV left. The size correction (after Kumagai and Oba) uses a static permittivity of 15.1 to 18.8 by axis.", "Only its likeliest places were calculated, so a lower one may have been missed. Only the nearest neighbours are listed, so longer bonds may be left out.", "A shallow level's depth isn't the hybrid's own, since the model takes its mass and permittivity from the study in r²SCAN.", "The remaining notes are on the crystal's structure and ground state.", "The gap in r²SCAN is typically 20 to 30% too narrow, by our tests."], "caution": "Some of these results are doubtful; see the notes after them.", "values": {"host_band_gap_eV": 2.33, "stable_charges": [2, 1, 0], "further_charges_may_be_stable": true, "transition_levels": [{"charges": "+2/+1", "above_valence_band_eV": 2.21, "below_conduction_band_eV": 0.12, "kind": "shallow donor"}, {"charges": "+1/0", "above_valence_band_eV": null, "below_conduction_band_eV": null}]}, "structure": {"cell": {"a": 11.692, "b": 3.793, "c": 13.707}, "sites": [["Sr", "4c", 0.2392, 0.25, 0.1661], ["Sc", "4c", 0.0598, 0.25, 0.3903], ["Sc", "4c", 0.0811, 0.25, 0.9014], ["S", "4c", 0.0863, 0.25, 0.5747], ["S", "4c", 0.2964, 0.25, 0.8398], ["S", "4c", 0.3777, 0.25, 0.5269], ["S", "4c", 0.4721, 0.25, 0.2844]], "relaxed_in": "r²SCAN", "starting_structure": "a measured one from the Crystallography Open Database"}, "ground_state": {"method": "r²SCAN", "program": "our DFT code", "energy_above_hull_meV_per_atom": 0, "magnetic_order": "none"}, "notes_on_the_results": {"notes": ["VASP then ran HSE06 on two of the defect's structures and on the perfect cell, with the atoms held. Those are the states that were stable in r²SCAN or might become so, and the hybrid hasn't tested any other charge. The valence-band top is the perfect cell's highest level, moved by r²SCAN's step from its k-point to the true top, and the gap of 2.3 eV is HSE06's by our DFT code.", "As the Fermi level rises through the gap, the defect's charge goes from +2 to +1, then 0. (+2/+1) is shallow: no deeper state of its electron was found, and a hydrogen-like model with a calculated band mass of 0.64 free-electron masses binds it by roughly 0.12 eV. (+1/0) isn't settled: at a charge of 0, its electron might trap itself in so polar a crystal, and no distortion that would trap it was calculated. It isn't known whether the defect can turn negative.", "Counting from the valence-band top, the study from r²SCAN's energies, in the same gap, has (+2/+1) at 2.18 eV; (+1/0) not settled. That study's energy at a charge of +1 isn't plain r²SCAN's, whose self-interaction tends to spread a carrier. The trapped electron's energy is taken from its orbital, as calculated in the same structure without that carrier. Not all of that study's levels are settled.", "At a charge of +2, it has 5 S at 2.57 to 2.80 Å and 1 Sr at 2.96 Å.", "At a charge of +1, HSE06 leaves a force of 0.9 eV/Å, net of any in the perfect cell, on an atom of a localised state that misses being stable by 0.12 eV, so that state might gain up to some tenths of an eV by relaxing."]}, "run_times": {"this_property": ["Our DFT code, r²SCAN single point (28 atoms, 20 k-points): 49 s on 4 vCPUs (Intel Xeon Platinum 8259CL).", "Our DFT code, HSE06 single point with band energies (28 atoms, 24 k-points, bands at 2 k-points): 4.1 min on 32 vCPUs (AMD EPYC).", "Our DFT code, r²SCAN single point with band energies (28 atoms, 48 k-points, bands at 4 k-points): 11 s on 16 vCPUs (AMD EPYC).", "Our DFT code, r²SCAN DFPT Γ-point phonons, permittivity and Born charges with their ground state (28 atoms, 24 k-points, further k-points of its own for the field's response): 2.6 min on 16 vCPUs (AMD EPYC).", "pydefect, finite-size charge corrections, 12 runs: 2 to 3 s each on 4 vCPUs (AMD EPYC), summing to 33 s.", "Its runs, timed or not, include those on the perfect crystal, and the semilocal search for the defect's structures."]}}